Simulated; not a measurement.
{"formula": "Ca3Ce2UN6", "space_group": "C2/m", "property": "relaxed structure and formation energy", "method": {"name": "r²SCAN", "program": "dft", "known_error": "On compounds of Pa to Cm in our tests, with or without rVV10, it missed over 50 measured formation enthalpies by 0.07 to 0.08 eV per atom and 147 volumes by 2.2% on average. Its competing phases and elements may have used any of our builds. Put on one zero, their energies agreed within 0.13 meV per atom in nine of ten, but about one magnetic run in fifty ended in another state."}, "notes": ["A learned potential took the relaxation's first steps, and DFT finished it. No distortion of lower symmetry was looked for, except any that an order of spins or orbitals brings, so the crystal may be unstable against one.", "The values with spin–orbit coupling rest on a further run, with no atom moved and the spins started along c. All the others leave it out. With Pa to Cm we haven't tested the coupling's effect on the formation energy against measurement, and it can differ much between functionals and between programs.", "The hull is built from a list of measured and predicted phases of these elements, in the same method. Most of those were relaxed by a learned potential and then loosely by DFT, which in a few left the potential's cell as it was.", "In our tests the cohesive energies of Th to Cm missed by up to 1 eV per atom.", "The states at the Fermi level are averaged over about 0.1 eV.", "A label such as Ca1 counts that element's sites, in the structure's order.", "The formation energy is relative to fcc Ca, fcc Ce, α-U and N₂ molecules.", "Our list of phases has no other structure of this formula, so none was compared.", "r²SCAN leaves the 4f electron of trivalent Ce at the Fermi level, which can make an insulator a metal. A partly filled 4f shell has several states in r²SCAN, and a calculation can end in one that is up to 0.1 eV per atom above the lowest.", "A partly filled 5f shell has several states in r²SCAN, and a calculation can end in one that is up to 0.1 eV per atom above the lowest, with another gap and another ranking of the magnetic orders. In our tests, r²SCAN's volumes for metals with moments on uranium ran from 4% too small to 7% too large. In our tests against measurement, r²SCAN bound U₂N₃ too strongly, by 0.12 to 0.15 eV per atom, though it had UN's formation energy right.", "The moments on uranium are the spins alone, without the orbital moment, which opposes the spin and is usually as large or larger. The real moments on uranium, and their order, may be quite different, and in many such metals they vanish.", "Uranium has no stable isotope, so this crystal is radioactive.", "DFT can miss strong correlation in the 5f bands of uranium, so the real states at the Fermi level may be quite different.", "r²SCAN can give a metal moments that are too large, or that the real one lacks, and can choose the wrong order.", "The moment on Ce is the spin alone, without the orbital moment, which opposes the spin and is usually larger."], "caution": "Some of these results are doubtful; see the notes after them.", "structure": {"cell": {"a": 6.165, "b": 10.682, "c": 6.06, "beta": 109.87}, "sites": [["Ca", "2a", 0, 0, 0], ["Ca", "4g", 0, 0.3362, 0], ["Ce", "4h", 0, 0.167, 0.5], ["U", "2d", 0, 0.5, 0.5], ["N", "4i", 0.2603, 0, 0.717], ["N", "8j", 0.2301, 0.3438, 0.722]], "relaxed_in": "r²SCAN", "before_relaxation": {"source": "a calculated one from the Alexandria database", "space_group": "C2/m", "cell": {"a": 6.166, "b": 10.686, "c": 6.069, "beta": 109.85}, "sites": [["Ca", "2a", 0, 0, 0], ["Ca", "4g", 0, 0.3358, 0], ["Ce", "4h", 0, 0.167, 0.5], ["U", "2d", 0, 0.5, 0.5], ["N", "4i", 0.2615, 0, 0.7145], ["N", "8j", 0.2288, 0.3446, 0.7197]]}}, "values": {"formation_energy_eV_per_atom": -1.576, "energy_above_hull_meV_per_atom": 7, "cohesive_energy_eV_per_atom": 5.61, "band_gap_eV": 0.0, "states_at_fermi_level_per_eV_per_atom": 0.58, "unenhanced_sommerfeld_coefficient_mJ_per_K2_per_mol_of_atoms": 1.37, "density_g_per_cm3": 6.39, "volume_Å3_per_atom": 15.64, "magnetic_order": "ferrimagnetic", "kind_of_order_is_decided_in_this_method": false, "net_moment_μB_per_formula_unit": 0.0, "formation_energy_with_spin_orbit_eV_per_atom": -1.591, "band_gap_with_spin_orbit_eV": 0.0, "states_at_fermi_level_with_spin_orbit_per_eV_per_atom": 0.59, "dimensions_of_bonding": 3, "is_polar": false, "nearest_neighbours_Å": {"U–N": 2.29, "Ce–N": 2.46, "Ca–N": 2.54}, "neighbours": {"Ca1": "6 N (4 at 2.55 and 2 at 2.72 Å) [CaN₆ octahedron, angles 82 to 98°]", "Ca2": "6 N (2 at 2.54, 2 at 2.55 and 2 at 2.72 Å) [CaN₆ octahedron, angles 82 to 96°]", "Ce": "6 N (2 at 2.46 and 4 at 2.47 Å), 6 Ca (2 at 3.51, 2 at 3.52 and 2 at 3.53 Å), 3 Ce (2 at 3.56 and 1 at 3.57 Å) and 3 U at 3.56 Å [CeN₆ octahedron, angles 80 to 97°]", "U": "6 N (2 at 2.29 and 4 at 2.30 Å), 6 Ca (4 at 3.50 and 2 at 3.51 Å) and 6 Ce at 3.56 Å [UN₆ octahedron, angles 87 to 93°]", "N1": "1 U at 2.29 Å, 2 Ce at 2.46 Å and 3 Ca (2 at 2.54 and 1 at 2.72 Å)", "N2": "1 U at 2.30 Å, 2 Ce at 2.47 Å and 3 Ca (2 at 2.55 and 1 at 2.72 Å)"}, "shortest_distances_of_other_pairs_Å": {"Ca–Ca": 3.5}, "lowest_mixture_of_other_formulas": [{"formula": "Ca2UN3", "space_group": "Fddd", "share_of_atoms": 0.5, "formation_energy_eV_per_atom": -1.584, "structure_is_by_analogy": true}, {"formula": "CaCeN2", "space_group": "R-3m", "share_of_atoms": 0.333, "formation_energy_eV_per_atom": -1.522, "structure_is_by_analogy": true}, {"formula": "CeN", "space_group": "Fm-3m", "share_of_atoms": 0.167, "formation_energy_eV_per_atom": -1.7, "structure_is_from": "the Materials Project"}], "energy_above_that_mixture_meV_per_atom": 7}, "notes_on_the_results": {"notes": ["Another order lies about as low in the rougher runs, and the net moment is small, so the kind of order isn't decided.", "Through its 6 N, each Ca shares edges with 6 Ca, 4 Ce and 2 U, and corners with 4 Ce and 2 U. Through its 6 N, Ce shares edges with 6 Ca, 3 Ce and 3 U, and corners with 6 Ca. Through its 6 N, U shares edges with 6 Ca and 6 Ce, and corners with 6 Ca."]}, "run_times": {"relaxation_and_ground_state": ["The learned potential PET-OMat, first guess at the structure, which DFT may not use (12 atoms): 10 s on 4 vCPUs (AMD EPYC).", "r²SCAN single point (12 atoms, 60 k-points, spin-polarised): 19 s on 4 vCPUs (Intel Xeon).", "r²SCAN single point, 20 runs: from 6 s (12 atoms, 294 k-points, light settings) to 76 s (24 atoms, 256 k-points, spin-polarised) on 16 vCPUs (Intel Xeon), summing to 11 min.", "r²SCAN relaxation (12 atoms, 6×6×6 k-mesh, spin-polarised, 7 steps): 2.1 min on 16 vCPUs (Intel Xeon).", "r²SCAN single point with band energies, 2 runs (12 atoms, 8×8×8 k-mesh, spin-polarised): 38 s (bands at 10 k-points) and 46 s (bands at 320 k-points) on 16 vCPUs (Intel Xeon).", "r²SCAN single point with density of states (12 atoms, 5×5×5 k-mesh, 10×10×10 k-mesh for the density of states, spin-polarised): 20 s on 16 vCPUs (Intel Xeon).", "r²SCAN+SOC single point with density of states (12 atoms, 5×5×5 k-mesh, 10×10×10 k-mesh for the density of states): 98 s on 16 vCPUs (Intel Xeon).", "Together these used 4.5 vCPU-hours."]}}